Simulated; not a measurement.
{"formula": "In2AsP", "space_group": "P-4m2", "property": "point defect", "of": {"defect": "In vacancy"}, "method": {"name": "r²SCAN+rVV10 supercell at one k-point, searched from several starting structures in PBEsol, corrected for its size, and set against HSE06's band edges", "program": "VASP 6.6.1, with our DFT code for the band edges and the permittivity, and pydefect 0.10.1 for the correction", "known_error": "This sort of defect wasn't checked systematically, but donors' levels deeper than 0.1 eV were 0.4 eV from measured ones on average, and anion vacancies' 0.6 eV; formation energies were 0.5 eV off for Schottky and Frenkel pairs, nearly all in halides, and a like calculation of neutral oxygen vacancies was 0.8 eV off."}, "notes": ["Charges from +1 to −3 were calculated, in a supercell of 48 atoms whose images lie 11.2 Å apart. There, at one mean-value k-point, away from Γ, VASP relaxed 27 defect structures with PBEsol, and then, with r²SCAN+rVV10, the best at each charge that the defect held. A relaxation stops, often at its first step in the second functional, once it is predicted to gain under 4 meV more in the first or 8 meV in the second, and that gain is counted. One that runs out of steps may have up to 50 meV left. The size correction (after Kumagai and Oba) uses a static permittivity of 13.9 to 14.0 by axis."], "caution": "Some of these results are doubtful; see the notes after them.", "structure": {"cell": {"a": 4.231, "c": 5.98}, "sites": [["In", "2g", 0, 0.5, 0.2578], ["As", "1a", 0, 0, 0], ["P", "1c", 0.5, 0.5, 0.5]], "relaxed_in": "r²SCAN+rVV10", "starting_structure": "a calculated one from the Materials Project"}, "values": {"host_band_gap_eV": 0.88, "stable_charges": [1, -3], "further_charges_may_be_stable": true, "transition_levels": [{"charges": "+1/-3", "above_valence_band_eV": 0.8, "below_conduction_band_eV": 0.09}], "formation_energy_with_fermi_level_at_valence_band_top_eV": {"+1": 1.94, "-1": 4.0, "-2": 4.41, "-3": 5.12}, "formation_energy_with_fermi_level_in_mid_gap_eV": 2.38, "growth_for_these_energies": {"favours_the_defect": "most", "chemical_potentials_from_elements_at_0_K_eV": {"In": -0.7}, "in_equilibrium_with": ["elemental P", "solid InP from the Materials Project"]}, "opposite_growth": {"chemical_potentials_from_elements_at_0_K_eV": {"In": 0.0}, "in_equilibrium_with": ["elemental In"], "adds_to_formation_energy_eV": 0.71}, "capture_of_a_carrier": {"charge_before": -3, "captures": "hole", "zero_phonon_line_eV": 0.71, "relaxation_energy_eV": 0.09, "mean_phonon_energy_meV": null, "huang_rhys_factor": null, "classical_barrier_to_nonradiative_capture_eV": null, "emission_peak_if_radiative_eV": 0.62, "emission_width_at_300_K_eV": 0.16}}, "ground_state": {"method": "r²SCAN+rVV10", "program": "our DFT code", "energy_above_hull_meV_per_atom": 5, "magnetic_order": "none"}, "notes_on_the_results": {"notes": ["Aligned by the mean electrostatic potential, HSE06's valence-band top lies 0.18 eV below r²SCAN+rVV10's, and its conduction-band bottom 0.14 eV above r²SCAN+rVV10's, whose gap is 0.56 eV with the supercell's settings. Unless it is said below, a deep level stays put while those edges move, so its depth changes by that edge's shift.", "The level (+1/−3) takes more than one electron at once (negative U), and there the charge 0 lies 0.08 eV higher by a hydrogen-like estimate, −1 lies 0.46 eV higher and −2 lies 0.08 eV higher.", "At a charge of −3, its 2 nearest P (at first 2.56 Å away) move about 0.25 Å inwards, and its 2 nearest As (at first 2.62 Å away) move about 0.4 Å inwards. At a charge of +1, one As atom nearby moves 2.6 Å, into the empty site, and then has 2 P at 2.40 Å and 1 As at 2.51 Å.", "At a charge of −1 it or the atoms near it can rearrange, but the best such structure that was found misses being stable by 0.46 eV where it comes nearest: one As atom nearby moves 2.4 Å, into the empty site, and then has 2 P at 2.41 to 2.50 Å and 1 As at 2.52 Å.", "These energies put the crystal 5 meV per atom above its competing phases of other formulas, which is within the functional's error, so it is taken as level with them, which narrows the chemical potentials' range or fixes them.", "At a charge of −3 the defect can capture a hole from the valence-band top, which frees 0.71 eV. The atoms then move, by 2.0 amu^½ Å in mass-weighted distance, and give 0.09 eV to phonons, so the emission peaks at 0.62 eV. Of that relaxation, 0.03 eV is the correction for the cell's size, mostly for the ions' polarisation beyond it. The motion and its forces are only those within the cell. They relax too little within the cell for the phonons' energy to be told from noise, but by a classical estimate the band is 0.16 eV wide at half its height at 300 K. As it came, that energy is 17 meV, for a Huang–Rhys factor of 5.5, which is only for information. The two states' parabolas cross 1.0 eV up, which is the classical barrier to capture without light. Any error in HSE06's gap passes into these energies. This capture is at the level (−2/−3), 0.71 eV above the valence-band top and 0.17 eV below the conduction-band bottom. That isn't among the levels above, since the state at a charge of −2 misses being stable by 0.08 eV where it comes nearest. In that state, with one unpaired electron and 43% of the atoms' spin on two As, its 2 nearest P (at first 2.56 Å away) move about 0.25 Å inwards, and its 2 nearest As (at first 2.62 Å away) move about 0.35 Å inwards. With so little relaxation the barrier can't be told from noise either. In our tests in GaN, this method's emission peaks were 0.15 to 0.9 eV too low.", "At a charge of −1 or above, the vacancy's holes can bond the anions around it in many ways. So further starting structures brought those anions together, or moved one towards the empty site. The most promising new structures, if any, were also relaxed in r²SCAN+rVV10, and count where it finds them clearly lower. A still lower one isn't ruled out. That near the conduction-band bottom, and at so high a charge, (+1/−3) may not lie in the gap at all, given the error of the correction for the cell's size.", "The size correction reaches 1.8 eV, so the energy at a charge of −3 is less sure. At a charge of +1 it has in effect become As on In's site beside a vacancy of As. No barrier to that change was calculated, so a plain vacancy may persist, with other levels. Only the nearest neighbours are listed, so longer bonds may be left out.", "Another form of this crystal is 3 meV per atom lower, so this one may be unstable to a distortion that this supercell can't hold.", "The remaining notes are on the crystal's structure and ground state.", "At its size, the gap in r²SCAN+rVV10 is typically 20 to 40% too narrow, by our tests, and can be under half the real one."]}, "run_times": {"this_property": ["Our DFT code, r²SCAN single point, 2 runs (4 atoms): 4 s (96 k-points) and 6 s (392 k-points) on 4 vCPUs (AMD EPYC).", "Our DFT code, r²SCAN single point with band energies, 3 runs (4 atoms): from 6 s (216 k-points, bands at 3 k-points) to 10 s (216 k-points, bands at 123 k-points) on 4 vCPUs (AMD EPYC), summing to 22 s.", "Our DFT code, HSE06 single point (4 atoms, 245 k-points): 21 s on 16 vCPUs (AMD EPYC).", "Our DFT code, r²SCAN DFPT Γ-point phonons, permittivity and Born charges with their ground state (4 atoms, 392 k-points, further k-points of its own for the field's response): 32 s on 16 vCPUs (AMD EPYC).", "pydefect, finite-size charge corrections, 33 runs: 2 to 3 s each on 4 vCPUs, summing to 73 s.", "Its runs, timed or not, include those on the perfect crystal, and any on an element, but not those behind its hull of competing phases."]}}